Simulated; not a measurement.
{"formula": "Li2SiO3", "space_group": "Cmc2_1", "property": "the gap and the moments in HISS, a hybrid with two range separations", "method": {"name": "a middle-range hybrid, starting from the crystal as relaxed in r²SCAN", "program": "dft", "run_in": "HISS", "in_general": "HISS has exact exchange only at middle range (Lucero et al., 2012). Spin–orbit coupling and zero-point motion are left out. Allowing for those, in our tests it usually beat HSE06 in main-group semiconductors above 1.5 eV (tetrahedral ones mostly within 0.3), copper and silver halides, and wide-gap ionic crystals, though there it stays too narrow. Narrower gaps were too wide, and transition-metal oxides' by up to 3 eV. The DFT code gives the levels and the moments, and our own scripts find the band edges among them.", "caveats": ["The authors of HISS fitted its three parameters partly to the band gaps of a small set of solids, and this crystal may have been among them."]}, "notes": ["The DFT code calculated the crystal as relaxed in r²SCAN, with no atom moved, in HISS, which has exact exchange only at middle range, on PBE: at most 36%, where two electrons are 0.8 Å apart, and none where they meet or are far apart."], "values": {"band_gap_by_HISS_in_eV": 8.24, "excess_of_the_least_direct_gap_over_the_band_gap_by_HISS_in_eV": 0.34}, "structure": {"cell": {"a": 9.354, "b": 5.364, "c": 4.665}, "sites": [["Li", "8b", 0.1741, 0.1562, 0], ["Si", "4a", 0, 0.3282, 0.4959], ["O", "4a", 0, 0.3844, 0.8503], ["O", "8b", 0.1452, 0.1902, 0.4127]], "relaxed_in": "r²SCAN", "starting_structure": "a measured one from the Crystallography Open Database"}, "notes_on_the_results": {"notes": ["Band gap (HISS): 8.24 eV, indirect, from the zone-boundary point k = (0, 0, 0.5) to Γ. The least direct gap is 8.58 eV, at Γ. r²SCAN's own gap is 6.07 eV, and its least direct gap is 6.37 eV. Here k is in the reciprocal axes of the conventional cell."]}, "run_times": {"this_calculation": ["HISS single point with band energies (12 atoms, 48 k-points, bands at 4 k-points): 18 s on 16 vCPUs (AMD EPYC)."]}}